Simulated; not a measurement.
{"formula": "Y2AlGe3", "space_group": "Pnma", "property": "surface energy and work function", "of": {"face": "(1 0 1)", "termination": "Y, with Y at 0.27 Å and Ge at 0.45 Å beneath it as cut"}, "method": {"name": "r²SCAN on a slab", "program": "dft", "known_error": "In our r²SCAN tests, work functions were 0.2 eV too low on average and up to 0.7 (37 faces of 16 crystals), and five elements' mean surface energies within 21% of measurement; compounds' are untested."}, "notes": ["The surface stress is rough: in our test on one face of a metal, it went from 0.8 to 1.9 N/m with the mesh and the thickness.", "The cut breaks 20.1 Y–Ge (2.96 to 3.14 Å) and 2.5 Ge–Ge (2.65 Å) bonds per nm², for the two new faces together.", "The slab is bare and stoichiometric. A learned potential (PET-OMat) chose its cut and starting positions, from which r²SCAN relaxed it. A reconstruction may have been missed, and no other thickness was tried."], "values": {"surface_energy_J_per_m2": 0.87, "work_function_eV": 3.15, "tensile_surface_stress_averaged_over_directions_N_per_m": 0.4, "outer_atoms_move_out_from_slab_middle_A": {"Y": -0.33}}, "structure": {"cell": {"a": 6.803, "b": 4.21, "c": 17.692}, "sites": [["Y", "4c", 0.1751, 0.25, 0.203], ["Y", "4c", 0.1661, 0.25, 0.4137], ["Al", "4c", 0.4484, 0.25, 0.5622], ["Ge", "4c", 0.0267, 0.25, 0.6774], ["Ge", "4c", 0.1374, 0.25, 0.8136], ["Ge", "4c", 0.2475, 0.25, 0.0332]], "relaxed_in": "r²SCAN", "starting_structure": "a calculated one from the Materials Project", "slab": {"atoms": 48, "thickness_A": 12.7, "surface_cell": {"a": 4.21, "b": 18.95, "gamma": 90.0}}}, "ground_state": {"method": "r²SCAN", "program": "dft", "energy_above_hull_meV_per_atom": 6, "magnetic_order": "none"}, "notes_on_the_results": {"notes": ["Another cut of this face gives 0.89 J/m²."]}, "run_times": {"this_property": ["The learned potential PET-OMat, first guess at the structure, which DFT may not use (24 atoms): 9 s on 4 vCPUs (AMD EPYC).", "The learned potential PET-OMat, screening and relaxations of candidate slabs, 3 runs (at most 112 atoms): from 66 s (1 face) to 5.3 min (14 faces) on 16 vCPUs (AMD EPYC), summing to 8.0 min.", "r²SCAN relaxation in a fixed cell, 2 runs (48 atoms, cell with vacuum, 6 steps): 67 s (18 k-points) and 74 s (27 k-points) on 16 vCPUs (AMD EPYC).", "r²SCAN relaxation in a fixed cell (48 atoms, 27 k-points, cell with vacuum, 7 steps): 7 s on one H100 GPU.", "r²SCAN relaxation in a fixed cell (24 atoms, 54 k-points, cell with vacuum, 7 steps): 2.2 min on 4 vCPUs (AMD EPYC 9R45).", "r²SCAN single point, 3 runs: from 43 s (24 atoms, 520 k-points) to 2.3 min (48 atoms, 52 k-points, cell with vacuum) on 16 vCPUs (AMD EPYC), summing to 4.2 min.", "r²SCAN single point, 4 runs: from 1.9 min (48 atoms, 39 k-points, cell with vacuum) to 3.4 min (24 atoms, 104 k-points, cell with vacuum) on 4 vCPUs (Intel Xeon), summing to 10 min.", "r²SCAN relaxation in a fixed cell, 2 runs (cell with vacuum): 22 s (24 atoms, 54 k-points, 6 steps) and 59 s (48 atoms, 18 k-points, 7 steps) on 16 vCPUs (AMD EPYC).", "r²SCAN single point, 2 runs (cell with vacuum): 41 s (24 atoms, 104 k-points) and 54 s (48 atoms, 39 k-points) on 16 vCPUs (AMD EPYC).", "Together these used 5.5 vCPU-hours and 7 s of an H100.", "These runs were for 6 cuts of its faces together."]}}